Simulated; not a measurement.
{"formula": "CaSiO3", "space_group": "C2/c", "property": "point defect", "of": {"defect": "La on Ca's site", "site": ["Ca", "8f", 0.0869, 0.2407, 0.499]}, "method": {"name": "HSE06 supercell at one k-point, with the atoms held where r²SCAN left them after a search in PBEsol, and corrected for its size", "program": "VASP 6.6.1, with our DFT code for the band gap and the permittivities, and pydefect 0.10.1 for the correction", "known_error": "Twenty donors' levels were 0.13 eV from measured ones on average, but the eight deeper than 0.1 eV were 0.3 off and the worst 1.2."}, "notes": ["Charges from +1 to −1 were calculated, in a supercell of 90 atoms whose images lie 10.5 Å apart. There, at one mean-value k-point, away from Γ, VASP relaxed twelve defect structures with PBEsol, and then, with r²SCAN, the best at each charge that the defect held. A relaxation stops, often at its first step in the second functional, once it is predicted to gain under 4 meV more in the first or 8 meV in the second, and that gain is counted. One that runs out of steps may have up to 50 meV left. The size correction (after Kumagai and Oba) uses a static permittivity of 7.6 to 10.4 by axis. Of two sites it is on the one that is lowest at a charge of +1, by 0.00 eV in PBEsol. Its other charges were started only there, and on another site its levels may differ.", "This La has its usual valence at a charge of +1, so at −1 the last electrons may be trapped on the host's atoms beside it. Only the nearest neighbours are listed, so longer bonds may be left out.", "The remaining notes are on the crystal's structure and ground state.", "A real form can lie above another if it is made at high pressure or temperature. DFT can also misrank two forms, as r²SCAN puts rutile above anatase, and hcp Co above bcc.", "The gap in r²SCAN is typically 20 to 30% too narrow, by our tests."], "caution": "Some of these results are doubtful; see the notes after them.", "structure": {"cell": {"a": 11.806, "b": 6.846, "c": 10.513, "beta": 111.26}, "sites": [["Ca", "4c", 0.25, 0.25, 0], ["Ca", "8f", 0.0869, 0.2407, 0.499], ["Si", "4e", 0, 0.8407, 0.25], ["Si", "8f", 0.1281, 0.4528, 0.2447], ["O", "4e", 0, 0.3581, 0.25], ["O", "8f", 0.0499, 0.0558, 0.8948], ["O", "8f", 0.1116, 0.3061, 0.7477], ["O", "8f", 0.1277, 0.4043, 0.096], ["O", "8f", 0.2293, 0.3989, 0.3876]], "relaxed_in": "r²SCAN", "starting_structure": "a measured one from the Crystallography Open Database"}, "values": {"host_band_gap_eV": 6.54, "stable_charges": null, "transition_levels": [{"charges": "+1/-1", "above_valence_band_eV": null, "below_conduction_band_eV": null}]}, "ground_state": {"method": "r²SCAN", "program": "our DFT code", "energy_above_hull_meV_per_atom": 17, "magnetic_order": "none"}, "notes_on_the_results": {"notes": ["VASP then ran HSE06 on three of the defect's structures and on the perfect cell, with the atoms held. Those are the states that were stable in r²SCAN or might become so, with any other spin that lay lowest in PBEsol but that neither of the two could hold, and the hybrid hasn't tested any other charge. The valence-band top is the perfect cell's highest level, moved by r²SCAN's step from its k-point to the true top, and the gap of 6.5 eV is HSE06's by our DFT code.", "The study in r²SCAN has these doubts. At a charge of 0 the electron settles on La, whose empty 4f levels r²SCAN puts too low, so that charge's energy and levels aren't settled. The hybrid ran only on its structures, so a level beside a charge of 0 isn't settled here either.", "As the Fermi level rises through the gap, the defect's charge seems to go from +1 to −1. (+1/−1) isn't settled: at a charge of 0, the study in r²SCAN, with self-interaction taken out, traps its electron, and the hybrid binds it less than that study does, and by under 0.6 eV if at all, on a structure from that study. Whatever that state's energy, the charges +1 and −1 cross 6.04 eV above the valence-band top and 0.50 eV below the conduction-band bottom, so the donor level is at least that deep. The charge of −1 may not be stable at all, since the state at a charge of 0 may lie lower.", "Counting from the valence-band top, the study from r²SCAN's energies, in the same gap, has (+1/0) at 5.34 eV. That study's energy at a charge of 0 isn't plain r²SCAN's, whose self-interaction tends to spread a carrier. The trapped electron's energy is taken from its orbital, as calculated in the same structure without that carrier. Not all of that study's levels are settled.", "At a charge of +1, it has 8 O at 2.29 to 2.62 Å, where Ca had 8 O at 2.27 to 2.61 Å. At a charge of −1, it has 6 O at 2.23 to 2.66 Å, where Ca had 8 O at 2.27 to 2.61 Å (of which 2 O are now 2.86 to 3.04 Å away), and lies 0.4 Å off the site, and one O atom has moved 0.7 Å off its site.", "With self-interaction taken out, the study in r²SCAN traps an electron 1.20 eV from the conduction-band bottom, at a charge of 0. Methods can differ by half an eV or more on such a carrier, even on one structure.", "Where La has a partly filled d or f shell, its levels are less sure, since its structures and spins come from semilocal functionals, and a hybrid too can misplace such a shell. At a charge of −1 the extra electrons spread widely from each of the search's usual starting structures that settled in PBEsol, whose conduction band lies too low. So four distorted starting structures were relaxed again at a k-point where that band lies 0.66 eV higher. The lowest structure that kept those electrons localised was relaxed in r²SCAN at the usual k-point, and kept them there too.", "These further numbers aren't settled. A state at a charge of 0 isn't counted, since a carrier is bound less than in r²SCAN with its self-interaction taken out. If it is counted, then by HSE06's own states, at +1, 0 and −1, (+1/0) lies 0.44 eV inside the conduction band.", "No starting structure put a second electron into the first one's distortion, so a state with two may lie lower than any here, which would deepen its level or add one.", "HSE06 often makes so wide a gap too narrow, by a few tenths of an eV or, in the widest, by over 2 eV, so levels may lie further from one edge or both than is given, and one just inside the true gap may be missed.", "The remaining notes are on the crystal's structure and ground state.", "The crystal lies 17 meV per atom above another structure of this formula, a measured one (COD 9005777) in space group P-1."]}, "run_times": {"this_property": ["Our DFT code, r²SCAN single point (30 atoms, 24 k-points): 11 s on 4 vCPUs (AMD EPYC).", "Our DFT code, HSE06 single point with band energies (30 atoms, 15 k-points, bands at 1 k-point): 64 s on 16 vCPUs (AMD EPYC).", "Our DFT code, r²SCAN single point with band energies (30 atoms, 63 k-points, bands at 4 k-points): 11 s on 16 vCPUs (AMD EPYC).", "Our DFT code, r²SCAN DFPT Γ-point phonons, permittivity and Born charges with their ground state (30 atoms, 24 k-points, further k-points of its own for the field's response): 6 s on one H100 GPU.", "pydefect, finite-size charge corrections, 18 runs: 2 to 3 s each on 4 vCPUs (AMD EPYC), summing to 45 s.", "Its runs, timed or not, include those on the perfect crystal, and the semilocal search for the defect's structures."]}}